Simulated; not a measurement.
{"material": "amorphous SiO₂/largely crystalline HfO₂ with an oxide layer of Pr, at 3.6×10¹⁴ cations/cm²", "family": "thinner and thicker dipole layers between amorphous silica and largely crystalline hafnia", "design": {"dopant": "Pr", "codopant": null, "share": 50, "cations": 4}, "added_cations_1e14_per_cm2": {"Pr": 3.63}, "method": "Learned potentials made this structure. NEP89 quenched the two films, and PET-MAD relaxed them, and then, with every mass set to 25 u, melted the middle of the stack at 5000 K, held it at 3200 K for 4.5 ps, cooled it to 1400 K in 9 ps and then to 100 K, and relaxed it. r²SCAN in our DFT code at 500 eV (PAW, Γ point, dipole correction) then relaxed it for up to 12 steps, towards 0.12 eV/Å. Atoms tagged 0 stayed where the potentials put them, and those tagged 2 moved as one body. The undoped stacks' and crystalline oxides' values were calculated beforehand in our DFT code, with the same PAW files. A threshold shift is the vacuum step of a blank, which is the same stack with a layer of HfO₂, less this stack's. The learned potential is poor for open 4f shells, so it melted La in place of Pr, and only the DFT relaxation tells the two apart. There Pr is trivalent, with its 4f electrons held in the core, so their levels are left out of the gap. The blank's layer has as many cations as this one. What HSE06 adds to the blank is taken from a blank with eight. No cell was tested for whether bonds still join the silica to the hafnia.", "check_against_measurements": "At this dose the method failed its check. With La, Al and Y, mean shifts from the blank were 0.165 V off, where predicting no shift gives 0.166, though the three came out in the measured order. From the stack with no layer, which wasn't the check's zero, they were 0.05 V off. The measured values were interpolated or scaled from other doses, and the other elements and quantities are unchecked at this one. No measured shift was compared for Pr.", "limits": "There is no silicon channel, gate metal or fixed charge, and the layer was put at the interface by hand. The potentials have no explicit long-range electrostatics. PET-MAD's energies favour large dipoles more than r²SCAN's do, so it probably exaggerates differences between layers. The slab's free faces can set its gap. The melt's height is fixed by an assumed volume for each oxide, which the added thickness mostly repeats.", "note": "This is one small glass. Its step scatters from glass to glass by 0.6 to 1.2 V, depending on the layer, so only the mean of many is a prediction. A state's shares are as our DFT code divides it among the atoms, and another division would give other shares.", "caution": "Some of these results are doubtful; see the notes after them.", "zero_of_the_shifts": "The blank only adds HfO₂ to HfO₂, which should shift nothing, yet its vacuum step lies 0.21 ± 0.05 V from that of the stack with no layer, for an unknown cause. So the zero of these shifts is unsure by about that much, and those from the blank were mostly more negative than the measured ones.", "threshold_shift_of_all_cells_V": {"mean": -0.309, "standard_error": 0.072, "cells": 127, "mean_from_the_stack_with_no_layer": -0.095}, "r2SCAN": {"vacuum_step_hafnia_less_silica_eV": -0.688, "slab_gap_eV": 4.401, "highest_filled_state_shares": {"Si": 0.01, "O": 0.94, "Hf": 0.03, "Pr": 0.02}, "lowest_empty_state_shares": {"Si": 0.07, "O": 0.5, "Hf": 0.12, "Pr": 0.32}, "threshold_shift_V": -0.914, "largest_force_left_eV_per_angstrom": 0.076, "dopants": {"Pr": {"effective_coordination_number": 4.8, "oxygen_bond_angstrom": 2.373, "share_of_its_oxygens_on_Si": 0.69, "share_of_its_oxygens_on_Hf": 0.44}}, "Si_O_Si_bridges": 42, "oxygens_on_one_Si": 12, "O_O_bonds": 0}, "structure_from_the_learned_potentials": {"cell_angstrom": [10.5, 10.5, 28.0], "elements": "Si Si O O Si O O Si O Si Si Si O O O O Si Si O O O O Si O O O O O Si O Si O O O O O Si O Si O Si O O O O O O O O O Si O Si Si Si Si O Si O O O O O Si Si O O O O O O Si O O O O O O Hf O O O O O Hf O O Hf O Hf O O Hf O O O Hf Hf O Hf Hf O O Hf O O O O Hf Hf O Hf Hf Hf O O O O Hf O O O O O O O Hf O Hf Hf O O Hf O O O O Hf Hf Hf O Hf O O Pr O O Pr O O Pr O O Pr", "tags": "1001111011100101110100101010010110101001110001111110100011100001001110101122122121122222211111211212222112122221212111122211111121222121212111221111111111", "positions_angstrom": [[9.851, 5.596, 15.101], [10.06, 7.42, 6.3], [2.42, 7.739, 7.438], [3.702, 8.03, 9.792], [8.843, 8.424, 15.242], [8.057, 2.921, 10.386], [6.579, 5.032, 10.474], [6.4, 3.985, 6.846], [5.254, 9.919, 10.128], [1.775, 1.246, 14.262], [7.096, 2.217, 11.495], [7.18, 6.887, 5.994], [9.618, 8.591, 7.352], [5.927, 4.282, 15.344], [2.889, 2.609, 8.362], [0.586, 9.063, 9.343], [0.637, 3.694, 13.181], [7.813, 4.357, 9.645], [6.654, 5.325, 5.904], [0.657, 3.606, 9.381], [2.307, 5.9, 5.643], [6.117, 7.909, 5.263], [5.249, 4.264, 11.098], [0.992, 3.598, 6.836], [4.078, 4.41, 10.0], [8.722, 7.001, 5.434], [1.295, 8.431, 11.725], [6.251, 1.048, 8.41], [8.091, 9.01, 7.716], [9.525, 7.082, 14.46], [3.432, 8.661, 8.288], [6.483, 1.024, 15.37], [1.599, 0.08, 13.178], [0.709, 1.144, 8.284], [0.684, 4.541, 11.795], [4.889, 4.062, 7.416], [0.241, 4.904, 10.275], [2.571, 5.163, 8.117], [4.986, 8.916, 5.888], [1.876, 0.34, 10.641], [1.431, 10.435, 9.132], [9.362, 7.872, 11.013], [0.806, 8.001, 5.396], [0.138, 6.085, 7.061], [6.625, 2.439, 6.265], [3.665, 9.393, 12.082], [7.285, 0.638, 11.018], [0.853, 6.404, 10.012], [9.907, 2.706, 13.188], [9.166, 5.161, 9.935], [4.642, 8.678, 10.995], [2.778, 10.134, 8.281], [0.379, 7.888, 10.49], [1.266, 2.675, 8.171], [3.678, 4.028, 8.482], [6.469, 0.862, 6.785], [5.069, 4.709, 12.621], [2.113, 9.811, 11.895], [5.57, 2.639, 11.088], [7.447, 4.266, 8.046], [7.717, 10.283, 6.729], [4.834, 8.659, 7.494], [3.55, 8.438, 5.201], [6.595, 0.076, 9.631], [1.484, 5.181, 6.891], [7.299, 7.582, 7.479], [1.956, 2.737, 13.529], [7.746, 9.489, 9.225], [7.184, 2.349, 13.068], [5.354, 0.035, 5.86], [5.837, 7.933, 11.776], [2.321, 7.546, 5.824], [10.244, 0.629, 18.336], [7.787, 0.873, 19.126], [3.575, 4.363, 22.748], [6.02, 7.857, 22.795], [7.728, 2.62, 17.163], [6.34, 6.105, 20.983], [7.457, 0.858, 21.263], [2.457, 4.398, 19.156], [3.619, 6.102, 20.787], [10.455, 2.785, 17.089], [10.243, 7.757, 18.845], [8.874, 9.605, 20.786], [7.457, 4.356, 21.269], [8.828, 7.858, 22.744], [3.574, 0.858, 22.738], [2.208, 7.854, 21.265], [6.015, 0.853, 22.788], [1.203, 4.375, 17.556], [5.151, 2.554, 17.1], [4.949, 0.821, 18.924], [9.022, 9.55, 18.642], [10.253, 4.446, 18.944], [8.822, 0.86, 22.74], [7.684, 7.831, 19.097], [1.134, 7.808, 17.429], [10.122, 6.105, 22.372], [7.726, 4.298, 19.123], [2.208, 4.357, 21.269], [4.873, 9.603, 22.367], [6.339, 2.608, 20.981], [1.094, 9.606, 20.985], [6.345, 4.37, 17.355], [4.96, 4.4, 18.846], [6.019, 4.352, 22.799], [2.473, 2.807, 17.179], [8.867, 2.611, 20.787], [4.871, 6.104, 22.375], [2.205, 0.857, 21.267], [3.618, 2.613, 20.788], [8.982, 6.045, 18.688], [7.46, 7.855, 21.268], [3.866, 2.597, 18.689], [1.089, 6.105, 20.978], [0.513, 1.048, 15.268], [2.32, 6.145, 17.189], [5.157, 6.226, 17.047], [9.077, 2.591, 18.639], [8.826, 4.363, 22.745], [3.621, 9.603, 20.782], [1.088, 2.606, 20.978], [2.446, 0.924, 19.031], [2.423, 7.862, 19.095], [8.567, 4.67, 14.874], [8.802, 9.646, 14.184], [1.356, 1.072, 17.141], [9.881, 8.682, 16.507], [10.121, 9.605, 22.374], [3.847, 6.168, 18.644], [0.77, 7.853, 22.795], [0.764, 0.857, 22.796], [4.87, 2.606, 22.374], [7.278, 7.856, 15.383], [0.769, 4.353, 22.795], [4.94, 7.89, 18.946], [3.578, 7.856, 22.737], [3.761, 9.616, 18.623], [10.119, 2.606, 22.372], [6.378, 7.879, 17.403], [7.633, 6.036, 17.249], [6.347, 0.798, 17.376], [6.344, 9.604, 20.975], [8.868, 6.108, 20.786], [4.932, 2.367, 14.509], [7.64, 9.664, 17.25], [2.101, 9.569, 17.194], [8.703, 1.911, 14.901], [3.05, 1.08, 15.224], [0.631, 4.826, 14.419], [7.94, 8.991, 12.154], [5.113, 9.561, 17.083], [10.334, 5.876, 16.691], [6.678, 5.773, 14.006]]}, "structure_after_r2SCAN": {"cell_angstrom": [10.5, 10.5, 28.0], "elements": "Si Si O O Si O O Si O Si Si Si O O O O Si Si O O O O Si O O O O O Si O Si O O O O O Si O Si O Si O O O O O O O O O Si O Si Si Si Si O Si O O O O O Si Si O O O O O O Si O O O O O O Hf O O O O O Hf O O Hf O Hf O O Hf O O O Hf Hf O Hf Hf O O Hf O O O O Hf Hf O Hf Hf Hf O O O O Hf O O O O O O O Hf O Hf Hf O O Hf O O O O Hf Hf Hf O Hf O O Pr O O Pr O O Pr O O Pr", "tags": "1001111011100101110100101010010110101001110001111110100011100001001110101122122121122222211111211212222112122221212111122211111121222121212111221111111111", "positions_angstrom": [[9.238, 5.77, 14.941], [10.06, 7.42, 6.3], [2.42, 7.739, 7.438], [3.707, 8.104, 9.812], [8.198, 8.629, 15.137], [8.122, 3.094, 10.495], [6.536, 5.125, 10.41], [6.4, 3.985, 6.846], [5.426, 9.881, 10.329], [1.486, 1.383, 14.209], [7.092, 2.283, 11.462], [7.18, 6.887, 5.994], [9.618, 8.591, 7.352], [5.256, 4.515, 15.271], [2.889, 2.609, 8.362], [0.592, 9.074, 9.334], [0.195, 3.813, 13.147], [7.801, 4.443, 9.632], [6.654, 5.325, 5.904], [0.652, 3.638, 9.37], [2.307, 5.9, 5.643], [6.117, 7.909, 5.263], [5.243, 4.278, 10.999], [0.992, 3.598, 6.836], [4.024, 4.459, 9.98], [8.722, 7.001, 5.434], [1.298, 8.467, 11.719], [6.251, 1.048, 8.41], [8.091, 9.01, 7.716], [8.832, 7.262, 14.295], [3.432, 8.661, 8.288], [6.018, 1.206, 15.314], [1.37, 0.191, 13.114], [0.709, 1.144, 8.284], [0.406, 4.63, 11.768], [4.889, 4.062, 7.416], [0.181, 4.967, 10.21], [2.571, 5.163, 8.117], [4.986, 8.916, 5.888], [1.857, 0.387, 10.621], [1.429, 10.441, 9.128], [9.361, 7.893, 10.995], [0.806, 8.001, 5.396], [0.138, 6.085, 7.061], [6.625, 2.439, 6.265], [3.599, 9.515, 12.105], [7.419, 0.739, 10.942], [0.873, 6.439, 9.998], [9.455, 2.843, 13.122], [9.148, 5.288, 9.754], [4.571, 8.704, 11.081], [2.778, 10.134, 8.281], [0.374, 7.913, 10.493], [1.266, 2.675, 8.171], [3.678, 4.028, 8.482], [6.469, 0.862, 6.785], [4.937, 4.623, 12.518], [2.027, 9.894, 11.912], [5.624, 2.68, 10.833], [7.447, 4.266, 8.046], [7.717, 10.283, 6.729], [4.834, 8.659, 7.494], [3.55, 8.438, 5.201], [6.643, 0.116, 9.642], [1.484, 5.181, 6.891], [7.299, 7.582, 7.479], [1.522, 2.9, 13.513], [7.756, 9.498, 9.219], [6.849, 2.312, 13.02], [5.354, 0.035, 5.86], [5.654, 7.84, 11.91], [2.321, 7.546, 5.824], [9.476, 0.816, 18.289], [7.018, 1.088, 19.007], [2.808, 4.548, 22.634], [5.253, 8.043, 22.682], [7.074, 2.869, 17.028], [5.572, 6.291, 20.869], [6.689, 1.043, 21.149], [1.698, 4.568, 19.024], [2.852, 6.288, 20.673], [9.737, 2.904, 16.948], [9.51, 7.929, 18.713], [8.106, 9.79, 20.672], [6.69, 4.542, 21.155], [8.06, 8.043, 22.63], [2.806, 1.044, 22.624], [1.441, 8.04, 21.151], [5.248, 1.038, 22.674], [0.5, 4.53, 17.396], [4.501, 2.748, 17.032], [4.194, 0.996, 18.808], [8.294, 9.705, 18.572], [9.519, 4.623, 18.76], [8.054, 1.045, 22.626], [6.945, 8.002, 18.994], [0.436, 7.98, 17.316], [9.354, 6.29, 22.258], [6.983, 4.496, 19.022], [1.441, 4.542, 21.156], [4.106, 9.789, 22.253], [5.571, 2.793, 20.867], [0.326, 9.791, 20.871], [5.624, 4.55, 17.256], [4.211, 4.593, 18.746], [5.252, 4.538, 22.685], [1.758, 2.931, 17.063], [8.1, 2.796, 20.673], [4.103, 6.289, 22.261], [1.438, 1.043, 21.154], [2.851, 2.799, 20.675], [8.248, 6.222, 18.573], [6.693, 8.04, 21.155], [3.157, 2.783, 18.57], [0.322, 6.29, 20.864], [0.181, 1.176, 15.17], [1.612, 6.316, 17.074], [4.449, 6.428, 16.962], [8.331, 2.79, 18.531], [8.058, 4.548, 22.631], [2.854, 9.788, 20.669], [0.321, 2.791, 20.864], [1.7, 1.1, 18.954], [1.68, 8.035, 18.987], [7.978, 4.824, 14.683], [8.253, 9.841, 14.066], [0.605, 1.219, 17.161], [9.234, 8.882, 16.378], [9.353, 9.79, 22.26], [3.118, 6.351, 18.537], [0.003, 8.039, 22.681], [-0.003, 1.043, 22.683], [4.103, 2.791, 22.26], [6.642, 8.1, 15.302], [0.001, 4.539, 22.681], [4.21, 8.08, 18.852], [2.81, 8.042, 22.623], [3.056, 9.794, 18.518], [9.352, 2.792, 22.258], [5.661, 8.073, 17.311], [6.943, 6.217, 17.104], [5.652, 0.98, 17.258], [5.577, 9.79, 20.861], [8.1, 6.293, 20.673], [4.594, 2.583, 14.256], [6.957, 9.83, 17.172], [1.41, 9.747, 17.096], [8.262, 2.032, 14.889], [2.853, 1.265, 14.999], [0.065, 5.002, 14.342], [7.78, 8.979, 12.004], [4.429, 9.739, 16.984], [9.652, 6.078, 16.527], [6.118, 6.062, 13.996]]}, "notes_on_the_results": {"known_limit": "Where our DFT code holds a lanthanide's 4f shell in the core, it uses pslibrary's PAW files with an added f projector. That projector was set by agreement with VASP, so a repeat in VASP isn't wholly independent. "}, "run_times": ["melt and quench of 2 cells with the learned potential PET-MAD, 64 runs (154 atoms): 2,975 to 7,373 s each on 4 vCPUs (AMD EPYC, Intel Xeon).", "r²SCAN relaxation in our DFT code, 128 runs (154 atoms): 126 to 710 s each on 16 vCPUs (AMD EPYC, Intel Xeon).", "HSE06 single point in our DFT code, 4 runs (154 atoms): 412 to 942 s each on 16 vCPUs (AMD EPYC, Intel Xeon)."]}